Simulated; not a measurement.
{"formula": "YAlO2S", "space_group": "P4mm", "property": "lattice thermal conductivity", "of": {"temperature_K": 600}, "method": {"name": "the phonons' Boltzmann equation with three-phonon, four-phonon and isotope scattering, and wave-like tunnelling between branches, on forces from r²SCAN", "program": "The DFT code, phono3py 4.13 and FourPhonon 1.3, with our own scripts for the force constants", "known_error": "In our test of r²SCAN near 300 K on 44 crystals that are bonded in three dimensions, it lay typically 13% above single crystals' measured values and 50% above polycrystals', and one in ten was off by a factor of 2."}, "notes": ["The conductivity is a mean over directions, for the perfect lattice as it is at 0 K, whether or not that survives to this temperature.", "The force constants were fitted to the forces in 138 randomly displaced supercells, with Born charges found by perturbation theory with r²SCAN.", "The strongest bonds set the cubic forces' share, which says little of a loosely held atom.", "The carriers' medians are weighted by the heat that each mode carries, and that of the free path needn't be the product of the other two. These medians follow whichever modes still carry the heat, so more scattering can raise them.", "Branches are counted from the lowest at each wavevector.", "The phonons' mesh has 2,475 wavevectors, and a listed mode's share of the heat is that of all its equivalent wavevectors together. The modes nearest Γ also stand for the longer waves that the mesh misses, so their shares, and those of the lowest frequencies, depend on the mesh.", "Tunnelling between branches is in the conductivity, and is left out of the shares of the heat and of the medians.", "The crystal is taken as perfectly ordered, and any mixing of its elements on one kind of site, as in a solid solution, would usually lower the conductivity, and greatly if their masses differ widely.", "Wavevectors q are in the reciprocal axes of the conventional cell.", "The remaining notes are on the crystal's structure and ground state.", "The gap in r²SCAN is typically 20 to 30% too narrow, by our tests."], "structure": {"cell": {"a": 3.649, "c": 5.477}, "sites": [["Y", "1a", 0, 0, 0], ["Al", "1b", 0.5, 0.5, 0.3422], ["O", "2c", 0.5, 0, 0.2469], ["S", "1b", 0.5, 0.5, 0.7593]], "relaxed_in": "r²SCAN", "starting_structure": "a calculated one from the Open Quantum Materials Database"}, "values": {"conductivity_W_per_m_K": 11, "conductivity_by_axis_W_per_m_K": {"a": 12, "b": 12, "c": 8.3}, "isotopically_pure_conductivity_W_per_m_K": 11, "conductivity_in_100_nm_grains_W_per_m_K": 7.4, "conductivity_by_axis_within_one_100_nm_grain_W_per_m_K": {"a": 9.0, "b": 9.0, "c": 4.3}, "frequency_below_which_heat_is_carried_in_100_nm_grains_cm-1": {"50%": 127, "90%": 444}, "percent_of_heat_by_the_lowest_three_branches_in_100_nm_grains": 72, "lattice_thermal_diffusivity_mm2_per_s": 4.1, "isochoric_heat_capacity_MJ_per_m3_K": 2.64, "heat_carriers": {"median_free_path_nm": 27, "median_speed_km_per_s": 3.7, "median_lifetime_ps": 6.0, "percent_of_heat_capacity_that_carries_half_the_heat": 1.6}, "frequency_below_which_heat_is_carried_cm-1": {"50%": 96, "90%": 363}, "percent_of_heat_by_frequency_cm-1": {"0 to 50": 24, "50 to 100": 29, "100 to 150": 19, "150 to 200": 9, "200 to 250": 4, "250 to 300": 2, "300 to 350": 3, "350 to 400": 2, "400 to 450": 2, "450 to 500": 3, "over 500": 3}, "percent_of_heat_by_branch": {"1": 28, "2": 28, "3": 25, "4": 2, "5": 2, "6": 1, "7 to 15": 15}, "modes_that_carry_the_most_heat": [{"branch": 1, "at": "q = (1/15, 0, 0)", "equivalent_wavevectors": 4, "frequency_cm-1": 22, "speed_km_per_s": 3.7, "lifetime_ps": 180, "percent_of_heat": 4.1}, {"branch": 1, "at": "q = (1/15, 0, 1/11)", "equivalent_wavevectors": 8, "frequency_cm-1": 34, "speed_km_per_s": 4.2, "lifetime_ps": 68, "percent_of_heat": 3.3}, {"branch": 3, "at": "q = (0, 0, 1/11)", "equivalent_wavevectors": 2, "frequency_cm-1": 39, "speed_km_per_s": 6.9, "lifetime_ps": 80, "percent_of_heat": 2.8}, {"branch": 3, "at": "q = (1/15, 0, 1/11)", "equivalent_wavevectors": 8, "frequency_cm-1": 57, "speed_km_per_s": 6.9, "lifetime_ps": 17, "percent_of_heat": 2.2}, {"branch": 2, "at": "q = (1/15, 1/15, 1/11)", "equivalent_wavevectors": 8, "frequency_cm-1": 42, "speed_km_per_s": 4.2, "lifetime_ps": 43, "percent_of_heat": 1.9}, {"branch": 1, "at": "q = (0, 0, 1/11)", "equivalent_wavevectors": 2, "frequency_cm-1": 19, "speed_km_per_s": 3.4, "lifetime_ps": 220, "percent_of_heat": 1.9}, {"branch": 2, "at": "q = (0, 0, 1/11)", "equivalent_wavevectors": 2, "frequency_cm-1": 19, "speed_km_per_s": 3.4, "lifetime_ps": 220, "percent_of_heat": 1.9}, {"branch": 3, "at": "q = (1/15, 0, 0)", "equivalent_wavevectors": 4, "frequency_cm-1": 48, "speed_km_per_s": 7.7, "lifetime_ps": 17, "percent_of_heat": 1.7}], "heat_capacity_weighted_anharmonic_linewidth_percent_of_frequency": 2.4, "cubic_forces_at_classical_thermal_displacements_percent_of_harmonic": 18, "four_phonon_percent_of_heat_carrying_phonons_scattering": 7, "tunnelling_percent_of_conductivity": 3}, "ground_state": {"method": "r²SCAN", "program": "dft", "energy_above_hull_meV_per_atom": 72, "magnetic_order": "none"}, "notes_on_the_results": {"notes": ["The conductivity would be 9% higher without four-phonon scattering, and 1% lower in the relaxation-time approximation.", "Our own correction for the longest sound waves, which phono3py's mesh samples poorly, gives 10% of the conductivity.", "The grains' walls are taken to scatter every phonon. The conductivity in grains includes 0.31 W/(m K) of tunnelling, which was calculated again with the walls' scattering added to the modes' widths. The values by axis within one grain include tunnelling.", "By the fitted force constants, the lowest optical mode at Γ is 207 cm⁻¹, moving the atoms mostly perpendicular to c, with 81% of its kinetic energy on S; and the lowest mode of the waves that double the cell, at Z, is 71 cm⁻¹, moving the atoms mostly perpendicular to c, with 60% of its kinetic energy on Y, 17% on O, 13% on Al and 11% on S. A mode can be low because its atoms are heavy, so these shares needn't show which atom is held most loosely.", "A separate calculation of its harmonic spectrum, by frozen waves, found no imaginary mode at its own wavevectors."]}, "run_times": {"this_property": ["Drawing of randomly displaced supercells: 1 s on 4 vCPUs (AMD EPYC).", "r²SCAN single point, 142 runs: from 5 s (20 atoms, 2×2×2 k-mesh) to 15 s (25 atoms, 16 k-points) on 4 vCPUs (AMD EPYC), summing to 21 min.", "r²SCAN DFPT permittivity and Born charges with their ground state (5 atoms, 150 k-points, further k-points of its own for the field's response): 10 s on 4 vCPUs (AMD EPYC).", "phono3py and FourPhonon, phonon Boltzmann transport with three-phonon scattering and randomly sampled four-phonon processes, after a fit of force constants to given forces (5 atoms, 2,475 three-phonon q-points): 3.2 min on 16 vCPUs (Intel Xeon).", "Together these used 2.2 vCPU-hours."]}}